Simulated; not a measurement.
{"formula": "HgCd4Se5", "space_group": "P3m1", "property": "band gap under pressure", "method": {"name": "r²SCAN+rVV10, from cells of slightly less and more volume with the shape and atoms relaxed, at 0 K", "program": "dft", "known_error": "In our tests of r²SCAN on nine mostly stiff crystals without moments, the gap's dE/d ln V was on average 1.0 eV from the measured one and its dE/dP 7 meV per GPa, though a soft crystal's error per GPa can be many times that."}, "notes": ["The slopes leave out spin–orbit coupling, which can change them."], "caution": "The crystal's structure or ground state is in some doubt; see the notes after the results.", "structure": {"cell": {"a": 4.322, "c": 35.27}, "sites": [["Hg", "1a", 0, 0, 0], ["Hg", "1a", 0, 0, 0.2008], ["Cd", "1a", 0, 0, 0.4006], ["Cd", "1a", 0, 0, 0.6], ["Cd", "1a", 0, 0, 0.7995], ["Cd", "1b", "1/3", "2/3", 0.0998], ["Cd", "1b", "1/3", "2/3", 0.3008], ["Cd", "1b", "1/3", "2/3", 0.5003], ["Cd", "1b", "1/3", "2/3", 0.6997], ["Cd", "1b", "1/3", "2/3", 0.8991], ["Se", "1a", 0, 0, 0.0755], ["Se", "1a", 0, 0, 0.2763], ["Se", "1a", 0, 0, 0.4756], ["Se", "1a", 0, 0, 0.6751], ["Se", "1a", 0, 0, 0.8745], ["Se", "1b", "1/3", "2/3", 0.175], ["Se", "1b", "1/3", "2/3", 0.3759], ["Se", "1b", "1/3", "2/3", 0.5753], ["Se", "1b", "1/3", "2/3", 0.7748], ["Se", "1b", "1/3", "2/3", 0.9742]], "relaxed_in": "r²SCAN+rVV10", "starting_structure": "a calculated one from the Materials Project"}, "values": {"gap_slope_with_pressure_meV_per_GPa": 32.5, "gap_slope_with_log_volume_eV": -1.75, "least_direct_gap_slope_with_log_volume_eV": -1.75, "hydrostatic_bulk_modulus_GPa": 53.8}, "ground_state": {"method": "r²SCAN+rVV10", "program": "dft", "energy_above_hull_meV_per_atom": 7, "band_gap_eV": 0.46, "band_gap_with_spin_orbit_eV": 0.36, "magnetic_order": "none"}, "notes_on_the_results": {"notes": ["With 2% less and more volume (steps of 0.02 in ln V), and the shape and atoms relaxed, the pressure changes by +1.12 and −1.03 GPa, which is a bulk modulus of 53.8 GPa. Each 1% of volume changes a by 0.34% and c by 0.32%.", "The r²SCAN+rVV10 gap changes by +35 meV when squeezed and by −35 meV when stretched, so dE/d ln V is −1.75 eV and dE/dP is 32.5 meV per GPa.", "The gap stays direct, so the least direct gap has nearly the same slope.", "The remaining notes are on the crystal's structure and ground state.", "The ground state's band edges weren't searched for again with spin–orbit coupling, so its gap with that may be too wide.", "In r²SCAN+rVV10, a gap as narrow as this crystal's is often half the real one, or less."]}, "run_times": {"this_property": ["r²SCAN+rVV10 relaxation in a fixed cell, 5 runs (20 atoms, 144 k-points): from 35 s (3 steps) to 59 s (4 steps) on 16 vCPUs (AMD EPYC), summing to 3.9 min.", "r²SCAN+rVV10 single point with band energies, 3 runs (20 atoms, 49 k-points, bands at 20 k-points): 14 to 21 s each on 16 vCPUs (AMD EPYC), summing to 49 s.", "Together these used 75 vCPU-minutes."]}}